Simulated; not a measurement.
{"formula": "Sc6RuIn2", "space_group": "P-62m", "property": "relaxed structure and formation energy", "method": {"name": "r²SCAN", "program": "dft", "known_error": "On alloys and other crystals with few anions or none in our tests, it missed measured formation enthalpies by 0.05 eV per atom and volumes by 1.5% on average. Its competing phases and elements may have used any of our builds. Put on one zero, their energies agreed within 0.13 meV per atom in nine of ten, but about one magnetic run in fifty ended in another state."}, "notes": ["A learned potential took the relaxation's first steps, and DFT finished it. No distortion of lower symmetry was looked for, except any that an order of spins or orbitals brings, so the crystal may be unstable against one.", "The hull is built from a list of measured and predicted phases of these elements, in the same method. Most of those were relaxed by a learned potential and then loosely by DFT, which in a few left the potential's cell as it was.", "In our tests the cohesive energies of 22 transition metals missed by 0.4 eV per atom on average, and a compound carries its elements' errors in proportion.", "The states at the Fermi level are averaged over about 0.1 eV.", "A label such as Sc1 counts that element's sites, in the structure's order.", "The formation energy is relative to hcp Sc (ferromagnetic in r²SCAN, unlike the real metal; the moments lower that metal by about 40 meV per Sc atom), hcp Ru and tetragonal In.", "Our list of phases has no other structure of this formula, so none was compared."], "caution": "Some of these results are doubtful; see the notes after them.", "values": {"formation_energy_eV_per_atom": -0.446, "energy_above_hull_meV_per_atom": 41, "cohesive_energy_eV_per_atom": 4.36, "band_gap_eV": 0.0, "states_at_fermi_level_per_eV_per_atom": 1.06, "unenhanced_sommerfeld_coefficient_mJ_per_K2_per_mol_of_atoms": 2.5, "density_g_per_cm3": 4.9, "volume_Å3_per_atom": 22.59, "magnetic_order": "ferromagnetic", "kind_of_order_is_decided_in_this_method": true, "net_moment_μB_per_formula_unit": 1.63, "dimensions_of_bonding": 3, "is_polar": false, "nearest_neighbours_Å": {"Sc–Ru": 2.65, "Sc–In": 3.08}, "neighbours": {"Sc1": "4 In at 3.08 Å, 1 Ru at 3.15 Å and 8 Sc (4 at 3.28, 2 at 3.50 and 2 at 3.57 Å)", "Sc2": "2 Ru at 2.65 Å (85° apart), 2 In at 3.14 Å and 10 Sc at 3.28 to 3.57 Å", "Ru": "9 Sc (6 at 2.65 and 3 at 3.15 Å)", "In": "9 Sc (6 at 3.08 and 3 at 3.14 Å) and 2 In at 3.57 Å"}, "shortest_distances_of_other_pairs_Å": {"Ru–Ru": 3.57}, "lowest_mixture_of_other_formulas": [{"formula": "Sc2In", "space_group": "P6_3/mmc", "share_of_atoms": 0.667, "formation_energy_eV_per_atom": -0.477, "structure_is_from": "the Materials Project"}, {"formula": "Sc2Ru", "space_group": "I4/mmm", "share_of_atoms": 0.333, "formation_energy_eV_per_atom": -0.506, "structure_is_from": "OQMD"}], "energy_above_that_mixture_meV_per_atom": 41}, "structure": {"cell": {"a": 8.111, "c": 3.57}, "sites": [["Sc", "3f", 0.3879, 0, 0], ["Sc", "3g", 0.7584, 0, 0.5], ["Ru", "1a", 0, 0, 0], ["In", "2d", "1/3", "2/3", 0.5]], "relaxed_in": "r²SCAN", "before_relaxation": {"source": "a calculated one from the Alexandria database", "space_group": "P-62m", "cell": {"a": 8.057, "c": 3.619}, "sites": [["Sc", "3f", 0.3832, 0, 0], ["Sc", "3g", 0.7556, 0, 0.5], ["Ru", "1a", 0, 0, 0], ["In", "2d", "1/3", "2/3", 0.5]]}}, "notes_on_the_results": {"notes": ["DFT often gives a metal weak moments that the real one lacks, so this one's may not be real."]}, "run_times": {"relaxation_and_ground_state": ["The learned potential PET-MAD, first guess at the structure, which DFT may not use (9 atoms): 12 s on 4 vCPUs (AMD EPYC).", "r²SCAN single point, 7 runs (9 atoms): from 13 s (250 k-points, light settings) to 89 s (504 k-points, spin-polarised) on 4 vCPUs (AMD EPYC), summing to 6.0 min.", "r²SCAN single point, 4 runs (18 atoms, spin-polarised, light settings): from 57 s (5×5×5 k-mesh) to 2.1 min (180 k-points) on 16 vCPUs (AMD EPYC), summing to 6.6 min.", "r²SCAN relaxation, 2 runs (9 atoms, 275 k-points, 5 steps): 10 s and 31 s (spin-polarised) on 16 vCPUs (AMD EPYC).", "r²SCAN single point with band energies (9 atoms, 504 k-points, bands at 108 k-points, spin-polarised): 42 s on 16 vCPUs (AMD EPYC).", "Together these used 2.5 vCPU-hours."]}}